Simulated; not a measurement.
{"formula": "Sn3SeS2", "space_group": "Immm", "property": "band gap", "method": {"name": "HSE06, without phonons or spin–orbit coupling, but for the values that name the coupling", "program": "dft", "known_error": "In our tests HSE06 closed several narrow gaps, of up to 0.3 eV, and an optical one of 0.75 eV. A zero can also be false where the real crystal has a lower symmetry."}, "notes": ["The calculation keeps the crystal's symmetry, so it could miss a gap that needs orbitals or charges to order, or atoms to pair.", "The change that spin–orbit coupling makes to the gap is from HSE06 made self-consistent with it.", "A gap that the coupling opens usually lies between inverted bands.", "The remaining notes are on the crystal's structure and ground state.", "The ground state's two gaps alone don't show whether spin–orbit coupling has inverted the bands."], "caution": "The crystal's structure or ground state is in some doubt; see the notes after the results.", "values": {"band_gap_eV": 0.0, "band_gap_with_spin_orbit_eV": 0.17}, "structure": {"cell": {"a": 4.134, "b": 5.857, "c": 12.405}, "sites": [["Sn", "2a", 0, 0, 0], ["Sn", "4i", 0, 0, 0.3271], ["Se", "2d", 0.5, 0, 0.5], ["S", "4j", 0.5, 0, 0.1649]], "relaxed_in": "r²SCAN+rVV10", "starting_structure": "a calculated one from the Alexandria database"}, "ground_state": {"method": "r²SCAN+rVV10", "program": "dft", "energy_above_hull_meV_per_atom": 80, "band_gap_eV": 0.0, "band_gap_with_spin_orbit_eV": 0.17, "magnetic_order": "none"}, "notes_on_the_results": {"notes": ["The bands touch, cross or nearly do, so any gap is under 0.05 eV.", "The band edges aren't followed once the gap has closed, so how far the bands overlap or have crossed is unknown.", "The remaining notes are on the crystal's structure and ground state.", "The ground state's bands, in r²SCAN+rVV10, touch or overlap only slightly, and that functional can close a real gap."]}, "run_times": {"this_property": ["HSE06 single point with band energies (6 atoms, 135 k-points, bands at 8 k-points): 16 s on 16 vCPUs (AMD EPYC).", "HSE06+SOC single point with band energies, 4 runs (6 atoms, 135 k-points): from 2.2 min (bands at 3 k-points) to 3.0 min (bands at 17 k-points) on 16 vCPUs (AMD EPYC), summing to 9.9 min.", "Together these used 2.7 vCPU-hours."]}}